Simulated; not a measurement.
{"what": "The least recoil energy that knocks In off a surface, as in sputtering and in the ion step of plasma atomic layer etching", "surface": "bare amorphous InGaZnO₄, then modified (O replaced by 2 F: 1 in the cell, or 0.9 per nm²)", "kick": "It's given to the In atom, along the outward normal.", "series": "Other records change the material, its ending, the modifier, its coverage, the kicked atoms or the angle.", "method": "Born–Oppenheimer molecular dynamics in plane-wave PAW DFT, with r²SCAN in VASP, a cutoff of 400 eV and no dipole correction. It has Γ alone, Gaussian smearing of 0.08 eV, whose free energy it follows, and the PAW files F, Ga_d, H, In_d, O and Zn.", "search": "The kicked atoms are given one common velocity, and the rest start still, at 0 K. Velocity Verlet moves them on VASP's forces, with no thermostat and a time step that keeps each move under about 0.1 Å. As bonds stretch, the electrons are solved again from spin-polarised starts, and a lower state is taken. A trial near the threshold then goes back to about where that state became the lower. The energy that it still gains is added to the outward motion of the kicked atoms and their ligands. A trial ends once the leading atom has turned back, or has come clear, with whatever it carries, by 2.5 Å more than the covalent radii's sum and at least 4 Å, or by 0.8 Å less once it's over the whole slab and pulled by under 0.2 eV/Å. One that does neither in 1.6 ps or 700 steps, or that nears the slab's next image, counts as not leaving. One that is clear counts as leaving if it has energy to spare. That is its kinetic energy along the normal, less the binding that remains and the numerical drift of the total energy, of which a hot molecule, or one with atoms that weren't kicked, is charged only its rise's share. The binding comes from the slab and the fragment calculated apart, each neutral and as it stands. Kicks are tried until one that takes it off and one that doesn't lie within 6%. That assumes that a stronger kick never does less, which can fail where the atom runs into others or can take them with it. Where that seemed likely, a weaker kick was tried too.", "limits": "This is one site and one direction, and counts only the first flight. What leaves is taken to be neutral, and the electrons stay in their lowest state that was found. Their total spin is free to change, which a real flight may be too quick for, and would then cost more. There are no vibrations, which would spread the threshold, and no spin–orbit coupling, which would lower it for a heavy open-shell atom. It isn't the ion energy at which sputtering begins, since an ion passes on only part of its energy, and that has to be turned outwards.", "check_against_measurements": "Three thresholds in r²SCAN were checked against electron-beam damage. A threshold's largest part is the energy to free an atom, which was checked by 24 elements' cohesive energies, without zero-point or spin–orbit terms. In r²SCAN those are a mean of 0.36 eV (6%) off, and the differences between elements 0.51 eV (25%), of which 94% have the right sign. The three thresholds meet the marks that were set beforehand, and those differences miss theirs, of 20%. Neither check has a surface of this sort, so it's unchecked.", "slab": "Ga₁₂In₁₂Zn₁₂F₂H₆O₅₀, over 116 Å². The slab was cut from a glass that the learned potential PET-MAD-S 1.6 quenched from the melt, and that r²SCAN+rVV10 relaxed to zero stress. Its lower part is held, and carries three split water molecules. That potential placed the water, and annealed the slab, and r²SCAN+rVV10 then chose among several forms. Of the surface before its modification: This is one patch of 1.2 nm² of one glass, whose sites differ from each other and from other patches'. The modified layer is the lowest, in r²SCAN+rVV10 in our DFT code, of those that learned potentials proposed after 4,931 trial structures. A plasma leaves a layer that is less ordered, and often thicker. Its lattice is r²SCAN+rVV10's, from our DFT code. Its free atoms were relaxed in r²SCAN in VASP, to a largest force of 0.04 eV/Å.", "threshold_in_r²SCAN": {"eV": 13.3, "between_eV": [12.69, 13.39], "found": "where the spare energy vanishes, by interpolation", "the_In_leaves_just_above_it_as": "In", "ratio_to_the_frozen_removal_energy": 1.26}, "the_kicked_atoms": {"about": "In r²SCAN, before the kick. Bonds are judged by distance, up to 1.25 times the covalent radii's sum, but none is counted between a compound's cations, and only one for an H on a non-metal. Bader's charges scatter by about 0.1 e between like atoms.", "kicked_mass_Da": 114.8, "depth_of_the_In_under_the_highest_atom_Å": 1.1, "bonds_to_the_rest_Å": {"In–O": [1.97, 1.99, 2.15], "In–F": [2.12]}, "in_the_way": "Going straight, a kicked In would pass 1.82 Å from F 93. They're 2.12 Å apart at rest, and their covalent radii sum to 1.99.", "Bader_charges_e": {"the_kicked_In": 1.85, "mean_of_the_atoms_that_hold_it": {"F": -0.75, "O": -1.21}}, "the_slab's_gap_on_these_k_points_eV": 1.98}, "frozen_removal_energy": {"about": "The energy to take the kicked atoms far away with every atom frozen, theirs and the slab's, as single points on the r²SCAN structure. The slab and the free atoms are each neutral, and each the lowest that a few starting spins led to. The other methods start from r²SCAN's electronic states, and only rVV10 has long-range dispersion. Nothing relaxes, so it's more than a desorption energy.", "eV": {"r²SCAN": 10.51, "r²SCAN+rVV10": 10.76, "PBEsol": 10.76, "RPBE": 8.94, "HSE06": 10.47}, "the_methods": "agree that it costs energy", "spread_eV": 1.83, "spread_%_of_r²SCAN's": 17.4, "moments_in_r²SCAN_μB": {"free In": 1, "the slab that is left": 3.0}}, "trials_in_r²SCAN": [{"kick_eV": 12.69, "outcome": "In comes clear, but would fall back", "after_fs": 243, "steps_calculated": 89, "highest_rise_Å": 5.92, "kinetic_energy_along_the_normal_eV": 1.04, "binding_that_remains_eV": 1.68, "spare_eV": -0.72, "gained_by_changes_of_spin_state_eV": 0.02, "drift_of_the_total_energy_%_of_the_kick": 0.7}, {"kick_eV": 13.39, "outcome": "In leaves", "after_fs": 222, "steps_calculated": 83, "highest_rise_Å": 6.12, "kinetic_energy_along_the_normal_eV": 1.89, "binding_that_remains_eV": 1.67, "spare_eV": 0.14, "gained_by_changes_of_spin_state_eV": 0.02, "drift_of_the_total_energy_%_of_the_kick": 0.6}, {"kick_eV": 15.01, "outcome": "In leaves", "after_fs": 163, "steps_calculated": 67, "highest_rise_Å": 5.67, "kinetic_energy_along_the_normal_eV": 4.15, "binding_that_remains_eV": 1.58, "spare_eV": 2.48, "gained_by_changes_of_spin_state_eV": 0.01, "drift_of_the_total_energy_%_of_the_kick": 0.6}], "the_slowest_flight_that_left": {"about": "In r²SCAN, after the kick of 13.39 eV. The rise, the kinetic energy and the pull are along the normal, for the centre of mass of the kicked atoms with any ligands that hung on them, less any that have broken away. Their moment is that within the PAW spheres, which hold only part of it.", "columns": ["fs", "rise_Å", "kinetic_energy_eV", "the_cell's_potential_energy_eV", "pull_back_eV_per_Å", "moment_μB"], "rows": [[12.69, 0.59, 11.85, 1.35, 4.29, 0.0], [23.13, 1.03, 9.84, 2.7, 4.6, 0.0], [37.03, 1.57, 7.86, 4.45, 2.77, 0.26], [49.73, 2.01, 6.75, 5.58, 2.18, 0.18], [66.17, 2.55, 5.94, 6.45, 1.31, 0.01], [83.7, 3.08, 5.15, 6.99, 1.65, 0.0], [98.7, 3.51, 4.43, 7.58, 1.7, 0.0], [119.7, 4.05, 3.58, 8.42, 1.41, 0.0], [140.7, 4.54, 2.93, 9.37, 1.23, 0.0], [164.7, 5.05, 2.42, 9.36, 0.71, 0.04], [188.7, 5.52, 2.16, 9.32, 0.48, 0.07], [215.7, 6.01, 1.93, 9.84, 0.37, 0.07]], "hardest_pull_eV_per_Å": 4.6, "at_a_rise_of_Å": 1.03, "as_In_comes_clear": {"angle_from_the_normal_deg": 5, "kinetic_energy_of_its_sideways_motion_eV": 0.02, "kinetic_energy_of_the_slab_eV": 1.84, "largest_move_of_an_atom_of_the_slab_Å": 1.0}}, "least_energy_of_a_particle_that_could_give_the_kick": {"about": "By the kinematics of one elastic head-on collision, from the r²SCAN threshold. They hold only for one direct hit from behind the atom, as by an electron that has crossed a thin foil, and aren't thresholds for a plasma's ions.", "an_ion_eV": {"He": 102.0, "Ne": 26.1, "Ar": 17.3, "Kr": 13.6, "Xe": 13.3}, "an_electron_keV": 474.0}, "tests_of_the_method": {"The frozen removal energy in r²SCAN on a shifted 2×2 mesh": {"eV": 10.55, "difference_eV": 0.04, "difference_%": 0.4}}, "structure": {"about": "In Å, with atoms counted from 0.", "cell": [[10.829, 0.0, 0.0], [0.318, 10.751, 0.0], [0.0, 0.0, 25.2]], "symbols": ["O", "O", "Zn", "Zn", "O", "In", "In", "O", "O", "O", "Zn", "O", "O", "In", "Ga", "Ga", "O", "O", "O", "O", "O", "Zn", "O", "In", "In", "O", "O", "O", "O", "In", "O", "In", "Zn", "O", "Ga", "Zn", "In", "O", "Zn", "O", "O", "H", "H", "O", "H", "H", "O", "H", "H", "In", "O", "O", "O", "O", "Ga", "O", "O", "Zn", "O", "O", "Ga", "O", "O", "O", "O", "Ga", "Ga", "In", "Zn", "Zn", "In", "In", "Ga", "O", "O", "O", "O", "Ga", "O", "O", "Zn", "O", "Zn", "O", "O", "O", "O", "O", "Ga", "Ga", "Ga", "O", "F", "F"], "positions": [[8.868, 9.608, 3.05], [4.489, 2.702, 5.114], [3.717, 7.121, 3.902], [6.086, 3.032, 4.03], [6.423, 4.947, 3.963], [3.377, 4.463, 5.578], [2.622, 1.39, 5.402], [1.716, 3.176, 5.243], [3.888, 10.652, 4.162], [0.259, 7.92, 5.051], [0.766, 6.134, 4.088], [2.601, 5.678, 4.016], [10.501, 5.272, 5.447], [7.698, 0.346, 4.124], [4.83, 9.322, 5.173], [9.493, 8.29, 4.071], [5.386, 7.717, 4.442], [3.435, 8.628, 6.243], [8.09, 4.944, 6.619], [6.345, 10.305, 5.376], [8.415, 7.617, 5.45], [1.709, 9.127, 5.236], [9.246, 10.39, 5.787], [6.727, 6.307, 5.645], [10.23, 7.105, 6.838], [7.258, 2.042, 5.269], [2.184, 5.177, 7.183], [3.678, 0.929, 7.12], [9.913, 2.411, 6.734], [0.573, 3.853, 6.89], [4.987, 5.459, 6.582], [7.68, 9.351, 6.783], [4.381, 7.154, 7.381], [0.994, 0.127, 5.881], [10.218, 0.599, 6.681], [8.079, 2.971, 6.749], [5.629, 1.426, 6.6], [6.286, 7.765, 7.385], [2.419, 8.978, 7.968], [6.467, 2.804, 7.964], [10.09, 6.826, 2.95], [9.985, 6.903, 2.0], [9.552, 5.044, 5.396], [6.706, 1.677, 2.732], [6.159, 1.301, 2.038], [6.772, 5.285, 3.134], [2.513, 8.651, 3.381], [1.832, 8.44, 2.737], [3.297, 10.146, 3.561], [2.277, 5.456, 9.229], [0.588, 8.487, 7.908], [3.251, 7.337, 8.909], [10.411, 5.494, 8.181], [7.119, 5.664, 9.17], [10.222, 9.257, 9.087], [8.813, 8.291, 8.223], [6.534, 0.061, 8.033], [5.651, 4.558, 8.299], [2.858, 10.266, 9.314], [1.491, 2.402, 8.421], [2.932, 1.253, 8.785], [9.971, 0.314, 8.562], [4.195, 4.617, 9.627], [4.291, 1.735, 9.977], [8.973, 3.399, 9.312], [8.661, 4.988, 8.424], [7.123, 7.527, 9.157], [6.345, 1.187, 9.7], [3.88, 8.403, 10.419], [9.014, 0.132, 11.417], [1.985, 2.984, 12.107], [10.661, 2.096, 9.674], [4.692, 3.373, 10.891], [7.421, 7.908, 13.101], [8.342, 7.82, 10.634], [1.188, 1.389, 11.214], [10.461, 6.839, 12.662], [8.253, 3.411, 11.052], [7.441, 10.645, 11.253], [1.045, 4.217, 10.622], [0.848, 8.076, 11.899], [9.354, 1.981, 11.45], [1.918, 10.349, 11.044], [3.848, 3.495, 12.487], [6.503, 2.926, 10.982], [5.781, 8.373, 10.297], [8.918, 5.001, 11.757], [10.667, 9.579, 10.895], [8.625, 6.859, 12.217], [7.017, 8.88, 11.593], [10.801, 5.252, 11.729], [2.599, 8.757, 11.81], [0.906, 6.697, 10.395], [0.605, 4.163, 13.209]], "held_atoms": [0, 1, 2, 3, 4, 5, 6, 7, 8, 9, 10, 11, 12, 13, 14, 15, 16, 17, 18, 19, 20, 21, 22, 23, 24, 25, 26, 27, 28, 29, 30, 31, 32, 33, 34, 35, 36, 37, 38, 39, 40, 41, 42, 43, 44, 45, 46, 47, 48], "kicked_atoms": [70], "direction_of_the_kick": [0, 0, 1], "moves_of_over_0.2_Å_by_the_end_of_the_trial_at_13.39_eV": {"O 64": [0.0, 0.26, 0.32], "In 70": [0.1, -0.06, 6.12], "In 71": [0.09, 0.51, 0.32], "Ga 72": [-0.15, -0.17, 0.0], "O 73": [0.29, -0.01, 0.03], "O 74": [0.03, -0.33, 0.01], "O 75": [-0.12, -0.19, -0.37], "O 76": [0.18, -0.19, 0.04], "Ga 77": [-0.1, 0.03, 0.28], "O 79": [0.02, 0.1, 0.3], "Zn 80": [-0.05, -0.15, -0.15], "O 81": [-0.05, 0.01, 0.25], "O 83": [0.65, -0.48, 0.33], "O 86": [0.07, -0.22, 0.53], "Ga 88": [0.19, -0.19, 0.06], "Ga 89": [0.19, -0.12, 0.0], "Ga 90": [0.14, -0.44, 0.73], "F 92": [0.02, 0.29, -0.36], "F 93": [-0.11, 0.16, 0.99]}}, "run_times": ["r²SCAN relaxation in VASP (94 atoms): 1,191 s on 16 vCPUs (Intel Xeon).", "single point in VASP (r²SCAN), 7 runs (93 to 94 atoms): 164 to 6,663 s each on 16 vCPUs (AMD EPYC, Intel Xeon).", "single points of a free atom or molecule in VASP, in several spin states (r²SCAN) (1 atoms): 41 s on 16 vCPUs (Intel Xeon).", "a leg of a r²SCAN trajectory in VASP, 20 runs (94 atoms): 2,117 to 7,219 s each on 16 vCPUs (AMD EPYC, Intel Xeon).", "single points in VASP (r²SCAN, r²SCAN+rVV10, PBEsol, RPBE), 2 runs (93 to 94 atoms): 465 to 2,792 s each on 16 vCPUs (AMD EPYC).", "single points of a free atom or molecule in VASP, in several spin states (r²SCAN, r²SCAN+rVV10, PBEsol, RPBE) (1 atoms): 55 s on 16 vCPUs (AMD EPYC).", "r²SCAN single point in VASP, with Bader's charges by critic2 (94 atoms): 271 s on 16 vCPUs (AMD EPYC).", "single points in VASP (r²SCAN, HSE06), 2 runs (93 to 94 atoms): 824 to 2,952 s each on 16 vCPUs (Intel Xeon).", "single points of a free atom or molecule in VASP, in several spin states (r²SCAN, HSE06) (1 atoms): 49 s on 16 vCPUs (Intel Xeon)."]}